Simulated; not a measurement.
{"formula": "CaMg2Cu2Si2", "space_group": "R-3m", "property": "electric field gradients and quadrupole couplings", "method": {"name": "r²SCAN", "program": "dft", "known_error": "In our tests on 74 crystals, 83 quadrupole couplings of various elements lay typically 10% from the measured ones, and within 25% four times in five, though small ones can be far off."}, "notes": ["The gradients are for atoms at rest. Vzz is the tensor's principal value of largest size. A coupling is the size of eQVzz/h, for the isotope's tabulated quadrupole moment Q (Stone, IAEA, INDC(NDS)-0833, 2021)."], "caution": "Some of these results are doubtful; see the notes after them.", "structure": {"cell": {"a": 4.175, "c": 24.953}, "sites": [["Ca", "3a", 0, 0, 0], ["Mg", "6c", 0, 0, 0.1333], ["Cu", "6c", 0, 0, 0.4189], ["Si", "6c", 0, 0, 0.2505]], "relaxed_in": "r²SCAN", "starting_structure": "a calculated one from the Alexandria database"}, "values": {"sites": {"Ca": {"Vzz_1e21_V_per_m2": -0.47, "asymmetry": 0.0, "isotope": "43Ca", "quadrupole_coupling_size_MHz": 0.463, "highest_NQR_line_MHz": 0.099}, "Mg": {"Vzz_1e21_V_per_m2": 0.57, "asymmetry": 0.0, "isotope": "25Mg", "quadrupole_coupling_size_MHz": 2.76, "highest_NQR_line_MHz": 0.829}, "Cu": {"Vzz_1e21_V_per_m2": 5.81, "asymmetry": 0.0, "Vzz_axis": "along c", "isotope": "63Cu", "quadrupole_coupling_size_MHz": 30.9, "highest_NQR_line_MHz": 15.4}, "Si": {"Vzz_1e21_V_per_m2": 1.56, "asymmetry": 0.0}}}, "ground_state": {"method": "r²SCAN", "program": "dft", "energy_above_hull_meV_per_atom": 31, "magnetic_order": "none"}, "notes_on_the_results": {"notes": ["By Löwdin's projections, Cu's d orbitals hold 9.76 electrons, and dxy + dx²−y² − (dxz + dyz)/2 − dz² is −0.07, with z along the axis of Vzz. These counts move charge from anions to cations, so they compare only between sites with like neighbours, and to about 0.03 electron. A positive imbalance makes Vzz more positive, but uneven p orbitals, which aren't counted, often outweigh it.", "At Ca, Mg and Si, a coarser mesh of k-points may change the gradient by up to a quarter, or by 0.04 × 10²¹ V/m² where it is small."]}, "run_times": {"this_property": ["r²SCAN single point with electric field gradients (7 atoms, 3,200 k-points): 14 s on 16 vCPUs (AMD EPYC).", "r²SCAN single point with electric field gradients (7 atoms, 1,728 k-points): 22 s on 4 vCPUs (AMD EPYC).", "r²SCAN single point (7 atoms, 722 k-points): 16 s on 4 vCPUs (AMD EPYC).", "Together these used 6.3 vCPU-minutes."]}}